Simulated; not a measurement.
{"formula": "K2NaMoF6", "space_group": "Fm-3m", "property": "band gap and magnetic moments under pressure", "method": {"name": "r²SCAN+U (U = 2.7 eV on Mo), from cells of slightly less and more volume with the shape and atoms relaxed, at 0 K", "program": "dft", "known_error": "In our tests of r²SCAN on nine mostly stiff crystals without moments, the gap's dE/d ln V was on average 1.0 eV from the measured one and its dE/dP 7 meV per GPa, though a soft crystal's error per GPa can be many times that, and those tests say nothing of a magnet's slopes."}, "notes": ["The remaining notes are on the crystal's structure and ground state.", "A real form can lie above another if it is made at high pressure or temperature. DFT can also misrank two forms, as r²SCAN puts rutile above anatase, and hcp Co above bcc.", "The gap in r²SCAN+U may be too narrow, but a U on Mo or W can also open a gap in a crystal that is really a metal.", "r²SCAN+U can choose the wrong magnetic order, or give one to a crystal that really has none."], "caution": "The crystal's structure or ground state is in some doubt; see the notes after the results.", "structure": {"cell": {"a": 8.498}, "sites": [["K", "8c", 0.25, 0.25, 0.25], ["Na", "4a", 0, 0, 0], ["Mo", "4b", 0.5, 0.5, 0.5], ["F", "24e", 0.2585, 0, 0]], "relaxed_in": "r²SCAN+U (U = 2.7 eV on Mo)", "starting_structure": "a measured one from the Crystallography Open Database"}, "values": {"gap_slope_with_pressure_meV_per_GPa": 53.8, "gap_slope_with_log_volume_eV": -2.58, "least_direct_gap_slope_with_log_volume_eV": -3.15, "log_moment_slope_with_log_volume": 0.02, "hydrostatic_bulk_modulus_GPa": 48.1}, "ground_state": {"method": "r²SCAN+U", "program": "dft", "energy_above_hull_meV_per_atom": 8, "band_gap_eV": 4.31, "magnetic_order": "ferromagnetic", "kind_of_order_is_decided_in_this_method": false}, "notes_on_the_results": {"notes": ["With 2% less and more volume (steps of 0.02 in ln V), and the shape and atoms relaxed, in the same magnetic order, the pressure changes by +1.02 and −0.90 GPa, which is a bulk modulus of 48.1 GPa.", "The r²SCAN+U gap changes by +51 meV when squeezed and by −53 meV when stretched, so dE/d ln V is −2.58 eV and dE/dP is 53.8 meV per GPa.", "The least direct gap changes by +62 meV when squeezed and by −64 meV when stretched, so its dE/d ln V is −3.15 eV and its dE/dP is 65.6 meV per GPa.", "The integral of the spin density's size, which is 0.31 μB per atom, changes by −0.03% when squeezed and by +0.03% when stretched, so d ln m/d ln V is 0.02. The net moment doesn't change.", "The remaining notes are on the crystal's structure and ground state.", "The crystal lies 8 meV per atom above another structure of this formula, one from Alexandria in space group P2_1/c.", "The magnetic order is undecided, since the lowest states are too close to rank with confidence.", "The gap depends on the order: in r²SCAN+U and on the same k-points, another state, with opposed spins and no net moment, has a gap that is 0.11 eV wider."]}, "run_times": {"this_property": ["r²SCAN+U relaxation in a fixed cell, 3 runs (10 atoms, 6×6×6 k-mesh, spin-polarised): from 9 s (2 steps) to 11 s (3 steps) on 16 vCPUs (AMD EPYC), summing to 31 s.", "r²SCAN+U single point with band energies, 3 runs (10 atoms, 6×6×6 k-mesh, bands at 22 k-points, spin-polarised): 16 to 17 s each on 4 vCPUs (AMD EPYC), summing to 50 s.", "Together these used 12 vCPU-minutes."]}}